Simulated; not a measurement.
{"formula": "Y6Fe23", "space_group": "Fm-3m", "property": "magnetocrystalline anisotropy and orbital moments", "method": {"name": "r²SCAN with spin–orbit coupling, by second variation with a local stand-in for r²SCAN's exchange–correlation kernel in the spins' response", "program": "dft", "known_error": "We haven't tested its orbital moments against measurements."}, "notes": ["Orbital moments are means over a site's atoms, within atomic spheres, in second variation, and positive where parallel to the atom's spin.", "The finest k-mesh has 125 points, with 238 empty bands and a smearing of 0.1 eV.", "An element's sites are numbered as they come in the structure.", "The remaining notes are on the crystal's structure and ground state.", "r²SCAN can give a metal moments that are too large, or that the real one lacks, and can choose the wrong order."], "structure": {"cell": {"a": 12.107}, "sites": [["Y", "24e", 0.2899, 0, 0], ["Fe", "4a", 0, 0, 0], ["Fe", "24d", 0, 0.25, 0.25], ["Fe", "32f", 0.1229, 0.1229, 0.1229], ["Fe", "32f", 0.3237, 0.3237, 0.3237]], "relaxed_in": "r²SCAN", "starting_structure": "a measured one from the Crystallography Open Database"}, "values": {"anisotropy_constant_MJ_per_m3": null, "spin_magnetisation_T": 1.42, "orbital_moments_μB": {"spins along a": {"Y": -0.003, "Fe1": 0.042, "Fe2": 0.036, "Fe3": 0.04, "Fe4": 0.033}}}, "measured": ["Measured: saturation moment per atom 1.3 μB.", "Measured: saturation moment per atom 1.57 μB (Th6Mn23 type, powder, 4.2 K, Faraday magnetometry).", "Measured: saturation moment per atom 1.49 μB (Th6Mn23 type, bulk magnetization)."], "ground_state": {"method": "r²SCAN", "program": "dft", "energy_above_hull_meV_per_atom": 0, "magnetic_order": "ferromagnetic"}, "notes_on_the_results": {"notes": ["Spin–orbit coupling is added to the collinear state by second variation. In r²SCAN the spin moments within atomic spheres are Y −0.37, Fe1 2.71, Fe2 2.62, Fe3 2.87, Fe4 2.71 μB.", "The crystal and its order are cubic, so to second order in the coupling no direction is favoured. The fourth-order constant that is left isn't calculated. In a metal it is usually some hundredths of a MJ/m³, but can be much more where an atom has a large orbital moment."]}, "run_times": {"this_property": ["r²SCAN single point with force-theorem magnetic anisotropy (29 atoms, 5×5×5 k-mesh, spin-polarised): 94 s on 16 vCPUs (AMD EPYC)."]}}